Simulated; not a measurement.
{"formula": "SrPd6Sb4", "space_group": "P-6m2", "property": "orbital make-up of the electronic states", "method": {"name": "r²SCAN, with Löwdin's projections of the states", "program": "our DFT code", "known_error": "In our tests on 61 crystals, our DFT code and VASP agreed within 0.05 eV on a centre and 1 point on a share nine times in ten, but another choice of orbitals often changes a share by 10 to 60% of itself, and typically moves a centre by 0.1 eV, or by 0.3 for an early metal's d and 0.7 for a metal's p."}, "notes": ["Our DFT code projects the states on free atoms' orbitals, made orthogonal by Löwdin's method, and our own script averages over energy, so counts and shares are approximate.", "A shell's centre is the mean energy of the middle 80% of its filled states, over all its element's atoms, and its marks are the means around their 10% and 90% points. Its count includes its share of the bonds, so a formally empty shell has one too.", "Energies are from the Fermi level, and states are counted down to −12 eV, or −17 for Sb 5s and Sb 5p. A shell may have gaps between its marks, so its centre is a mean and needn't be a level. Weight in a distant band can pull a mark far out, and the centre too.", "Densities of states are of both spins, and are converged to about 5%, except beside narrow peaks and in dips. Those at the Fermi level are averaged over about 0.1 eV, so beside a steep edge they take in its tail.", "The rest of the states lies in shells that aren't named, such as most elements' outer s, or in no orbital, as between the atoms. Most metals' empty p shells aren't projected on, so their neighbours' counts and shares take in part of that weight.", "The empty d shell of Sr is projected on for the shares, and not for the counts.", "The d shell of Sr is wide enough to take in part of the neighbours' states, so its weight at the Fermi level can be too high.", "These states are calculated without spin–orbit coupling, which would split Sb 5p."], "values": {"filled_shells": {"Pd 4d": {"electrons_per_atom": 9.4, "centre_eV": -3.29, "lower_mark_eV": -5.1, "upper_mark_eV": -1.8}, "Sb 5s": {"electrons_per_atom": 1.6, "centre_eV": -10.05, "lower_mark_eV": -11.5, "upper_mark_eV": -3.9}, "Sb 5p": {"electrons_per_atom": 3.5, "centre_eV": -3.85, "lower_mark_eV": -6.0, "upper_mark_eV": -0.6}}, "states_at_the_fermi_level_per_eV_per_atom": 0.4, "mean_states_per_eV_per_atom_in_ranges_from_the_fermi_level": {"−1.5 to 0 eV": 0.49, "−0.3 to 0 eV": 0.53, "0 to 0.3 eV": 0.33, "0 to 1.5 eV": 0.42}, "shares_at_the_fermi_level_percent": {"Sb 5p": 41, "Pd 4d": 38, "Sr 4d": 7, "Sb 5s": 6, "the rest": 9}, "states_at_the_fermi_level_per_eV_per_atom_of_its_element": {"Sr 4d": 0.3, "Pd 4d": 0.27, "Sb 5s": 0.06, "Sb 5p": 0.45}}, "structure": {"cell": {"a": 7.706, "c": 4.257}, "sites": [["Sr", "1a", 0, 0, 0], ["Pd", "3j", 0.5399, 0.4601, 0], ["Pd", "3k", 0.2049, 0.7951, 0.5], ["Sb", "1c", "1/3", "2/3", 0], ["Sb", "3k", 0.81, 0.19, 0.5]], "relaxed_in": "r²SCAN", "starting_structure": "a calculated one from the Alexandria database"}, "ground_state": {"method": "r²SCAN", "program": "our DFT code", "energy_above_hull_meV_per_atom": 39, "magnetic_order": "none"}, "notes_on_the_results": {"notes": ["Within 1.5 eV of the Fermi level the density of states, per eV and atom and averaged over about 0.1 eV, is highest (0.62) at −0.35 eV. Within 1.5 eV of the Fermi level it is lowest (0.29) at the upper end of that range."]}, "run_times": {"this_property": ["Our DFT code, r²SCAN single point with density of states, 2 runs (11 atoms, 288 k-points, 1,600-point k-mesh for the density of states): 35 to 45 s each on 16 vCPUs (AMD EPYC).", "Of these, the runs added for the analysis of the shells (methods run: r²SCAN) used 9.3 vCPU-minutes.", "Of these, the runs added for the analysis of the Fermi level (methods run: r²SCAN) used 12 vCPU-minutes.", "A calculation may also rest on runs that weren't added for it."]}}